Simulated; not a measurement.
{"formula": "TiNbPd6", "space_group": "P4/mmm", "property": "altermagnetism and spin splitting", "method": {"name": "r²SCAN", "program": "dft", "known_error": "Its classing of a given order agreed with a second analysis for all 137 antiferromagnets in our tests, so it is as sure as the calculated order and structure."}, "notes": ["In the calculated order, spins are opposed in all of the Nb–Nb pairs at 3.92 Å and in all of the Ti–Ti pairs at 3.92 Å. The real crystal's pattern can be another.", "The remaining notes are on the crystal's structure and ground state.", "r²SCAN can give a metal moments that are too large, or that the real one lacks, and can choose the wrong order."], "structure": {"cell": {"a": 5.549, "c": 3.921}, "sites": [["Ti", "1a", 0, 0, 0], ["Nb", "1c", 0.5, 0.5, 0], ["Pd", "2f", 0, 0.5, 0], ["Pd", "4k", 0.2499, 0.2499, 0.5]], "relaxed_in": "r²SCAN", "starting_structure": "a calculated one from the Alexandria database"}, "values": {"is_altermagnet": false, "largest_spin_moment_within_a_sphere_μB": 0.61}, "ground_state": {"method": "r²SCAN", "program": "dft", "energy_above_hull_meV_per_atom": 73, "magnetic_order": "antiferromagnetic"}, "notes_on_the_results": {"notes": ["It isn't an altermagnet, since a translation takes one spin's atoms to the other's, which makes the two spins' bands the same at every k-point. None of the orders that were searched is one."]}}